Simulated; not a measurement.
{"formula": "Fe3Ni3Rh2", "space_group": "Pmmm", "property": "magnetocrystalline anisotropy and orbital moments", "method": {"name": "r²SCAN with spin–orbit coupling, in the projected form, by second variation, summed by tetrahedra", "program": "dft", "known_error": "On 20 ferromagnetic metals in our tests, given their measured structures and orders, it had the measured easy direction for 16 and the anisotropy constant within a factor of two for 10, but another order can reverse its sign. r²SCAN has no unique form for spins that can tilt. On 60 random magnets with small cells, in the DFT code but with smearing, older PAW data and coarser k-meshes, the spin–orbit part in its multicollinear form, which we trust less, differed from the projected form's by a median of 21%, and had the other sign for 6. In the projected form, second variation came within 10% of self-consistent runs for 56 of the 58 of those that had both."}, "notes": ["The anisotropy field is 2K/M, the magnetic hardness is √(K/μ₀M²), and the bound on the energy product is for a coercivity as large as that field.", "The anisotropy is for 0 K, and includes the dipolar energy. We haven't tested the orbital moments against measurements.", "An element's sites are numbered as they come in the structure.", "The remaining notes are on the crystal's structure and ground state.", "r²SCAN puts the magnetic metals Cr, Fe and Co too low in energy beside many of their compounds, so one that has been made can seem unstable, most of all where that element is among its competing phases.", "r²SCAN can give a metal moments that are too large, or that the real one lacks, and can choose the wrong order."], "caution": "The crystal's structure or ground state is in some doubt; see the notes after the results.", "values": {"anisotropy_constant_MJ_per_m3": 0.42, "anisotropy_energy_meV_per_magnetic_atom": 0.042, "easy_axis": "c", "hard_axis": "b", "direction_is_clear_of_the_k_point_error": true, "anisotropy_field_T": 0.67, "magnetic_hardness_parameter": 0.46, "bound_on_the_energy_product_kJ_per_m3": 479, "spin_magnetisation_T": 1.57, "orbital_moments_μB": {"spins along c": {"Fe1": 0.057, "Fe2": 0.056, "Fe3": 0.063, "Ni1": 0.056, "Ni2": 0.044, "Rh": 0.05}, "spins along a": {"Fe1": 0.056, "Fe2": 0.051, "Fe3": 0.063, "Ni1": 0.047, "Ni2": 0.051, "Rh": 0.05}}}, "structure": {"cell": {"a": 3.66, "b": 3.723, "c": 7.112}, "sites": [["Fe", "1a", 0, 0, 0], ["Fe", "1c", 0, 0, 0.5], ["Fe", "1f", 0.5, 0.5, 0], ["Ni", "1h", 0.5, 0.5, 0.5], ["Ni", "2r", 0, 0.5, 0.2557], ["Rh", "2s", 0.5, 0, 0.2519]], "relaxed_in": "r²SCAN", "starting_structure": "a calculated one from the Alexandria database"}, "ground_state": {"method": "r²SCAN", "program": "dft", "energy_above_hull_meV_per_atom": 77, "magnetic_order": "ferromagnetic"}, "notes_on_the_results": {"notes": ["Spin–orbit coupling is added to the collinear state by second variation. In r²SCAN the spin moments within atomic spheres are Fe1 3.18, Fe2 3.24, Fe3 3.12, Ni1 0.92, Ni2 0.83, Rh 0.77 μB. The magnetic atoms are taken to be those of Fe1, Fe2, Fe3, Ni1 and Ni2.", "The easiest direction is c. Spins along a cost 0.042 meV per magnetic atom more, and along b, the hardest, 0.071. The barrier between the first two is K = 0.42 MJ/m³, to within about 0.04 from the k-points and how they are summed.", "In meV per magnetic atom, the energy along a less that along c is made of +0.060 from spin–orbit coupling in second variation with smearing, −0.003 from removing the smearing and −0.014 from the dipolar fields between the atoms (without a sample's shape). Half the change in each element's spin–orbit energy is Fe −0.038, Ni +0.015, Rh +0.083. That splits what two elements cause together equally between them, and would add up to the first part if second order were exact.", "Orbital moments are means over a site's atoms, projected on orthogonalised (Löwdin) atomic orbitals, in second variation, and positive where parallel to the atom's spin.", "The dipolar part is summed over the spin density of the run without spin–orbit coupling. It leaves out each atom's field on itself, taking an atom to be all the points that lie nearest to it.", "In its projected form, r²SCAN sees the spin density only along the direction that is being tested, so a tilt of the spins away from that direction has no exchange field.", "The finest k-mesh has 3,456 points. The directions' energies are summed on it by tetrahedra, which have no smearing but converge more slowly with the k-mesh. The density, the spin and orbital moments and the elements' shares have a Gaussian smearing of 0.1 eV. The PAW data and the cutoff, of 561 eV, are the defaults of the DFT code.", "The remaining notes are on the crystal's structure and ground state.", "The ground state leaves out spin–orbit coupling, which is strong on Rh, and can change or remove the moments, and with them the order and any gap."]}, "run_times": {"this_property": ["r²SCAN single point (8 atoms, 432 k-points, spin-polarised): 66 s on 4 vCPUs (Intel Xeon).", "NumPy and SciPy, dipolar sum over the spin density: 5 s on 4 vCPUs (Intel Xeon).", "r²SCAN single point with force-theorem magnetic anisotropy, continued from the converged state (8 atoms, 432 k-points, 3,456-point k-mesh for the non-self-consistent bands, spin-polarised): 9.0 min on 4 vCPUs (Intel Xeon).", "Together these used 41 vCPU-minutes."]}}